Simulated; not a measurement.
{"formula": "V3Co4Ga", "space_group": "P4/mmm", "property": "magnetic moments under pressure", "method": {"name": "r²SCAN, from cells of slightly less and more volume with the shape and atoms relaxed, at 0 K", "program": "dft", "known_error": "In our tests of r²SCAN on three strongly magnetic metals, the net moment's fall with pressure was within 12% of the measured one in two of them, but three times too small in YFe₂, and in 29 crystals whose d ln m/d ln V was 1 or more, another meta-GGA found no magnetic order in half, and typically differed by a factor of two in the rest."}, "notes": ["The remaining notes are on the crystal's structure and ground state.", "r²SCAN puts the magnetic metals Cr, Fe and Co too low in energy beside many of their compounds, so one that has been made can seem unstable, most of all where that element is among its competing phases.", "r²SCAN can give a metal moments that are too large, or that the real one lacks, and can choose the wrong order."], "values": {"log_moment_slope_with_log_volume": 0.58, "hydrostatic_bulk_modulus_GPa": 207}, "structure": {"cell": {"a": 4.066, "c": 5.753}, "sites": [["V", "1a", 0, 0, 0], ["V", "1b", 0, 0, 0.5], ["V", "1c", 0.5, 0.5, 0], ["Co", "4i", 0, 0.5, 0.2482], ["Ga", "1d", 0.5, 0.5, 0.5]], "relaxed_in": "r²SCAN", "starting_structure": "a calculated one from the Alexandria database"}, "ground_state": {"method": "r²SCAN", "program": "dft", "energy_above_hull_meV_per_atom": 26, "magnetic_order": "ferromagnetic"}, "notes_on_the_results": {"notes": ["With 2% less and more volume (steps of 0.02 in ln V), and the shape and atoms relaxed, in the same magnetic order, the pressure changes by +4.34 and −3.94 GPa, which is a bulk modulus of 207 GPa. Each 1% of volume changes a by 0.33% and c by 0.35%.", "The integral of the spin density's size, which is 0.87 μB per atom, changes by −1.09% when squeezed and by +1.24% when stretched, so d ln m/d ln V is 0.58. The net moment changes by −0.003 and +0.003 μB per formula unit."]}, "run_times": {"this_property": ["r²SCAN relaxation in a fixed cell, 5 runs (8 atoms, 864 k-points, spin-polarised): from 13 s (1 step) to 27 s (3 steps) on 16 vCPUs (Intel Xeon), summing to 94 s."]}}